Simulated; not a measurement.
{"formula": "WAlGe", "space_group": "Fdd2", "property": "electric field gradients and quadrupole couplings", "method": {"name": "r²SCAN", "program": "dft", "known_error": "In our tests on 74 crystals, 83 quadrupole couplings of various elements lay typically 10% from the measured ones, and within 25% four times in five, though small ones can be far off."}, "notes": ["The gradients are for atoms at rest. Vzz is the tensor's principal value of largest size. A coupling is the size of eQVzz/h, for the isotope's tabulated quadrupole moment Q (Stone, IAEA, INDC(NDS)-0833, 2021).", "Spin–orbit coupling is left out, which can move the gradients at and beside W. In our tests it moved some heavy elements' by next to nothing, and Bi's in Bi₂Se₃ by over half.", "We haven't compared a gradient at W with measurement, so the known error doesn't cover it."], "caution": "Some of these results are doubtful; see the notes after them.", "values": {"sites": {"W": {"Vzz_1e21_V_per_m2": -14.2, "asymmetry": 0.29}, "Al": {"Vzz_1e21_V_per_m2": -2.63, "asymmetry": 0.19, "Vzz_axis": "at 73° to its shortest bond (to Ge)", "isotope": "27Al", "quadrupole_coupling_size_MHz": 9.33, "highest_NQR_line_MHz": 2.78}, "Ge": {"Vzz_1e21_V_per_m2": -6.66, "asymmetry": 0.37, "isotope": "73Ge", "quadrupole_coupling_size_MHz": 31.6, "highest_NQR_line_MHz": 5.2}}}, "structure": {"cell": {"a": 4.827, "b": 8.836, "c": 8.391}, "sites": [["W", "8a", 0, 0, 0], ["Al", "8a", 0, 0, 0.3381], ["Ge", "8a", 0, 0, 0.6617]], "relaxed_in": "r²SCAN", "starting_structure": "a calculated one from the Alexandria database"}, "ground_state": {"method": "r²SCAN", "program": "dft", "energy_above_hull_meV_per_atom": 40, "magnetic_order": "none"}, "notes_on_the_results": {"notes": ["By Löwdin's projections, Al's p orbital along the axis of Vzz holds 0.83 electrons, and the two across it 0.68 each on average. These counts move charge from anions to cations, so they compare only between sites with like neighbours, and to about 0.03 electron. In our tests an imbalance of under 0.2 electron followed the gradient poorly.", "At W and Ge, a coarser mesh of k-points may change the gradient by up to a quarter, or by 0.04 × 10²¹ V/m² where it is small.", "The remaining notes are on the crystal's structure and ground state.", "Another structure of this formula, one built by analogy with a form of MoAlGe, in space group P3_212, lies 20 meV per atom below the crystal."]}, "run_times": {"this_property": ["r²SCAN single point with electric field gradients (6 atoms, 17×17×17 k-mesh): 18 s on 16 vCPUs (AMD EPYC).", "r²SCAN single point with electric field gradients (6 atoms, 13×13×13 k-mesh): 33 s on 4 vCPUs (AMD EPYC).", "r²SCAN single point (6 atoms, 10×10×10 k-mesh): 24 s on 4 vCPUs (AMD EPYC).", "Together these used 8.6 vCPU-minutes."]}}